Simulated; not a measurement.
{"formula": "Ba4Ti11O26", "space_group": "P1", "property": "orbital make-up of the electronic states", "method": {"name": "r²SCAN, with Löwdin's projections of the states", "program": "our DFT code", "known_error": "In our tests on 61 crystals, our DFT code and VASP agreed within 0.05 eV on a centre and 1 point on a share nine times in ten, but another choice of orbitals often changes a share by 10 to 60% of itself, and typically moves a centre by 0.1 eV, or by 0.3 for an early metal's d and 0.7 for a metal's p."}, "notes": ["Our DFT code projects the states on free atoms' orbitals, made orthogonal by Löwdin's method, and our own script averages over energy, so counts and shares are approximate.", "A shell's centre is the mean energy of the middle 80% of its filled states, over all its element's atoms, and its marks are the means around their 10% and 90% points. Its count includes its share of the bonds, so a formally empty shell has one too.", "What a shell has below the lowest energy that is counted, as in the 2s bands of N, O and F, is left out, so its count can be short.", "Energies are from the valence-band top, and states are counted down to −12 eV, or −17 for Ba 5p. A shell may have gaps between its marks, so its centre is a mean and needn't be a level. Weight in a distant band can pull a mark far out, and the centre too.", "The shares of the highest filled and the lowest empty state are means over any states that are degenerate with them. Those within 0.3 eV can differ, since a flatter band nearby can outweigh that state.", "The rest of the states lies in shells that aren't named, such as most elements' outer s, or in no orbital, as between the atoms. Most metals' empty p shells aren't projected on, so their neighbours' counts and shares take in part of that weight.", "The empty d shell of Ba is projected on for the shares, and not for the counts.", "The d shell of Ba is wide enough to take in part of the neighbours' states, so its weight in the filled states can be too high.", "These states are calculated without spin–orbit coupling, which would split Ba 5p.", "The remaining notes are on the crystal's structure and ground state.", "In a wide-gap oxide of Ti, V, Nb, Ta, Mo or W, the gap in r²SCAN is typically 0 to 15% below the measured edge of absorption, by our tests."], "caution": "The crystal's structure or ground state is in some doubt; see the notes after the results.", "values": {"filled_shells": {"Ba 5p": {"electrons_per_atom": 5.9, "centre_eV": -10.18, "lower_mark_eV": -10.4, "upper_mark_eV": -9.0}, "Ti 3d": {"electrons_per_atom": 2.0, "centre_eV": -2.89, "lower_mark_eV": -4.1, "upper_mark_eV": -1.2}, "O 2p": {"electrons_per_atom": 4.9, "centre_eV": -2.07, "lower_mark_eV": -3.9, "upper_mark_eV": -0.5}}, "shares_within_0.3_eV_of_the_valence_band_top_percent": {"O 2p": 93, "Ti 3d": 4, "Ba 5d": 1, "the rest": 2}, "shares_within_0.3_eV_of_the_conduction_band_bottom_percent": {"Ti 3d": 90, "O 2p": 8, "Ba 5d": 1, "the rest": 1}, "shares_of_the_highest_filled_state_percent": {"O 2p": 94, "Ti 3d": 3, "Ba 5d": 1, "the rest": 2}, "shares_of_the_lowest_empty_state_percent": {"Ti 3d": 92, "O 2p": 7, "Ba 5d": 1, "the rest": 1}}, "structure": {"cell": {"a": 7.789, "b": 7.837, "c": 9.935, "alpha": 76.2, "beta": 66.98, "gamma": 75.75}, "sites": [["Ba", "1a", 0, 0, 0], ["Ba", "1a", 0.209, 0.2, 0.4702], ["Ba", "1a", 0.4931, 0.9852, 0.9962], ["Ba", "1a", 0.7141, 0.2058, 0.4574], ["Ti", "1a", 0.1048, 0.3516, 0.1377], ["Ti", "1a", 0.1154, 0.8699, 0.3196], ["Ti", "1a", 0.236, 0.4556, 0.8053], ["Ti", "1a", 0.3656, 0.5852, 0.4659], ["Ti", "1a", 0.4566, 0.7777, 0.6848], ["Ti", "1a", 0.5772, 0.3563, 0.1315], ["Ti", "1a", 0.6135, 0.8746, 0.3278], ["Ti", "1a", 0.7197, 0.4558, 0.8031], ["Ti", "1a", 0.8381, 0.6148, 0.0128], ["Ti", "1a", 0.8631, 0.5858, 0.4669], ["Ti", "1a", 0.9629, 0.7726, 0.6771], ["O", "1a", 0.0705, 0.118, 0.2489], ["O", "1a", 0.0956, 0.5737, 0.9952], ["O", "1a", 0.0962, 0.6366, 0.4788], ["O", "1a", 0.2167, 0.2549, 0.9437], ["O", "1a", 0.2154, 0.8061, 0.1505], ["O", "1a", 0.2335, 0.7109, 0.6659], ["O", "1a", 0.3345, 0.379, 0.6189], ["O", "1a", 0.3398, 0.3243, 0.1497], ["O", "1a", 0.3536, 0.9089, 0.8194], ["O", "1a", 0.3615, 0.8374, 0.3512], ["O", "1a", 0.4626, 0.4457, 0.3235], ["O", "1a", 0.4698, 0.5142, 0.791], ["O", "1a", 0.4959, 0.9585, 0.5196], ["O", "1a", 0.6033, 0.6197, 0.4702], ["O", "1a", 0.6213, 0.1037, 0.2331], ["O", "1a", 0.6118, 0.5734, 0.9952], ["O", "1a", 0.7019, 0.2539, 0.9406], ["O", "1a", 0.7284, 0.7682, 0.1495], ["O", "1a", 0.7326, 0.7105, 0.6682], ["O", "1a", 0.8315, 0.3802, 0.1324], ["O", "1a", 0.8446, 0.3773, 0.6195], ["O", "1a", 0.8567, 0.8306, 0.3556], ["O", "1a", 0.8571, 0.8419, 0.8579], ["O", "1a", 0.9627, 0.5092, 0.8092], ["O", "1a", 0.9794, 0.4521, 0.3226], ["O", "1a", 0.9763, 0.9721, 0.5468]], "relaxed_in": "r²SCAN", "starting_structure": "a calculated one from the Materials Project"}, "ground_state": {"method": "r²SCAN", "program": "our DFT code", "energy_above_hull_meV_per_atom": 23, "magnetic_order": "none"}, "notes_on_the_results": {"notes": ["The highest energy at which Ba 5p holds most of the states is −9.76 eV, and the next band begins 5.05 eV above that.", "The remaining notes are on the crystal's structure and ground state.", "Learned potentials relaxed some other structures of this formula and put them higher, and DFT didn't calculate them, so one may still be lower."]}, "run_times": {"this_property": ["Our DFT code, r²SCAN single point with density of states, 2 runs (41 atoms, 48 k-points, 384-point k-mesh for the density of states): 6.1 to 6.6 min each on 16 vCPUs (AMD EPYC).", "Of these, the runs added for the analysis of the shells (methods run: r²SCAN) used 97 vCPU-minutes.", "Of these, the runs added for the analysis of the band edges (methods run: r²SCAN) used 1.8 vCPU-hours.", "A calculation may also rest on runs that weren't added for it."]}}